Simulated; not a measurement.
{"material": "amorphous Hf₀.₈Si₀.₂O₁.₂₂N₀.₅₂ on GaN", "family": "amorphous insulators on GaN and silicon carbide", "design": {"channel": "GaN", "host": "Hf", "guest": "Si", "share": 0.2, "nitrogen": 0.3}, "what": "one cell of amorphous Hf₀.₈Si₀.₂O₁.₂₂N₀.₅₂", "formula": "Hf31N20O48Si8", "method": "Quenched from the melt with the learned potential PET-MAD, which also gave the vibrations, and relaxed with its cell in r²SCAN (our DFT code). The gap with vibrations is from one snapshot, so its difference from the gap at rest is noisy. A gap is at Γ. It passes over one filled level for every 20 anions, and up to as many empty ones that are spread over fewer than ten atoms. The optical permittivity is from r²SCAN in VASP.", "check_against_measurements": {"summary": "Barriers for holes were compared with 18 photoemission values from three groups, mostly of simple oxides on GaN. A change of insulator within one group's values was 0.63 eV off, against 1.03 eV for predicting no change, but among the metal oxides alone it was hardly better than predicting no change. Barriers for electrons failed the same check (1.6 eV off, no better than no change), and oxynitrides, the interface's own dipole and the other properties are unchecked.", "properties": {"barrier for holes": {"bar": "missed, with an error in a change of 0.63 eV, where 0.5 was allowed and predicting no change gives 1.03", "least_change_taken_as_resolved": "0.65 eV"}}, "failed": {"barrier for electrons": "an error in a change of 1.63 eV, against a bar of 0.50 and 1.60 for predicting no change"}}, "known_limit": "Against 12 measured cases on GaN and SiC, ten of this method's conduction edges were within about 0.8 eV, as often high as low. MgO's was about 3 eV too low, and that of an oxide of Al and Ti 1.5 eV too high. So a change in the barrier for electrons between insulators was no better than predicting none.", "caveats": ["By our own rule, a cell is partly crystallised if its cations' strongest Bragg peak is over half a perfect crystal's. Glassy ones have 0.15 to 0.4 of it, and some lie between.", "The hybrid's gaps of these glasses can miss those of real films by about 2 eV either way. Silica's is 9.9 eV against a measured 8.9 (Afanas'ev and Stesmans, 2000), and MgO's barriers on GaN are 2.3 eV for holes and 0.1 for electrons, against a measured 1.2 and 2.8 (Supardan and colleagues, 2019)."], "quench_ps": 14.1, "partly_crystallised": false, "density_g_cm3": 8.079, "optical_permittivity_zz": 4.418, "gap_ev": {"r2scan": 3.411, "hse06": 4.257, "dielectric_dependent_pbe0": 4.814, "dielectric_dependent_pbe0_with_vibrations": 4.634}, "cations": {"Hf": {"anions_around": 6.065, "median_bond_angstrom": 2.117}, "Si": {"anions_around": 4.125, "median_bond_angstrom": 1.694}}, "largest_force_left_ev_angstrom": 0.017, "structure_from_learned_potential": {"lattice_angstrom": [[11.216, 0.0, 0.0], [0.0, 11.216, 0.0], [0.0, 0.0, 11.216]], "sites_fractional": [["Si", 0.2965, 0.6591, 0.2385], ["Hf", 0.6053, 0.5333, 0.9091], ["Hf", 0.0091, 0.7201, 0.2648], ["O", 0.2709, 0.3211, 0.0365], ["Hf", 0.31, 0.6308, 0.9376], ["O", 0.8404, 0.4798, 0.5196], ["Hf", 0.6017, 0.2566, 0.5983], ["Si", 0.1802, 0.4844, 0.3765], ["O", 0.9707, 0.2539, 0.5476], ["N", 0.2658, 0.202, 0.5992], ["O", 0.0543, 0.781, 0.4416], ["Hf", 0.6145, 0.2725, 0.9733], ["Si", 0.3248, 0.3476, 0.5901], ["O", 0.3239, 0.4599, 0.3035], ["O", 0.6597, 0.0523, 0.2189], ["N", 0.5211, 0.2483, 0.794], ["O", 0.1141, 0.3542, 0.326], ["N", 0.4049, 0.6932, 0.3436], ["Hf", 0.7813, 0.9933, 0.8985], ["Hf", 0.9599, 0.657, 0.5421], ["Hf", 0.3601, 0.3105, 0.8598], ["Hf", 0.4967, 0.0694, 0.8009], ["O", 0.1775, 0.2554, 0.8358], ["O", 0.0214, 0.7908, 0.6863], ["Si", 0.158, 0.8694, 0.1333], ["N", 0.1614, 0.6094, 0.2857], ["O", 0.0765, 0.7611, 0.0909], ["Hf", 0.2762, 0.136, 0.091], ["Hf", 0.2511, 0.9363, 0.8587], ["O", 0.6015, 0.5784, 0.5251], ["N", 0.4486, 0.904, 0.9129], ["Si", 0.0036, 0.9375, 0.6986], ["N", 0.6768, 0.606, 0.0604], ["N", 0.63, 0.0905, 0.9532], ["O", 0.7821, 0.9511, 0.4419], ["O", 0.5637, 0.4964, 0.2976], ["Hf", 0.4121, 0.8827, 0.3232], ["O", 0.6764, 0.704, 0.3146], ["Hf", 0.4475, 0.5119, 0.4357], ["Hf", 0.5478, 0.6575, 0.1934], ["O", 0.8902, 0.05, 0.0212], ["O", 0.8092, 0.4249, 0.2783], ["O", 0.3412, 0.9942, 0.7097], ["N", 0.3091, 0.9677, 0.463], ["Hf", 0.6411, 0.9615, 0.5718], ["Hf", 0.1297, 0.9543, 0.4308], ["O", 0.2784, 0.8078, 0.1941], ["N", 0.4625, 0.3594, 0.532], ["N", 0.1052, 0.0191, 0.7788], ["O", 0.8897, 0.6427, 0.3682], ["Hf", 0.6878, 0.2259, 0.2645], ["O", 0.581, 0.783, 0.6436], ["O", 0.3563, 0.1236, 0.9249], ["O", 0.9799, 0.338, 0.0666], ["N", 0.1115, 0.159, 0.1601], ["O", 0.3178, 0.4108, 0.721], ["O", 0.6392, 0.9583, 0.7591], ["N", 0.2082, 0.7617, 0.87], ["O", 0.7877, 0.7114, 0.5627], ["O", 0.9761, 0.5706, 0.703], ["Hf", 0.0721, 0.3764, 0.9177], ["O", 0.4654, 0.6515, 0.855], ["O", 0.0878, 0.912, 0.2543], ["Hf", 0.0397, 0.6744, 0.84], ["Hf", 0.8354, 0.4501, 0.7586], ["Hf", 0.571, 0.7995, 0.8311], ["N", 0.5486, 0.8378, 0.1821], ["O", 0.5597, 0.9076, 0.4174], ["O", 0.0543, 0.5062, 0.4605], ["O", 0.9124, 0.7701, 0.9116], ["O", 0.668, 0.2713, 0.4291], ["O", 0.9711, 0.3178, 0.7809], ["Hf", 0.0947, 0.1836, 0.6883], ["Hf", 0.7342, 0.5521, 0.3887], ["Hf", 0.8766, 0.1059, 0.4849], ["Si", 0.1665, 0.2196, 0.2874], ["O", 0.7661, 0.2712, 0.1029], ["N", 0.0161, 0.0122, 0.5646], ["O", 0.3076, 0.237, 0.2485], ["O", 0.1291, 0.1289, 0.3901], ["N", 0.7328, 0.4019, 0.9166], ["N", 0.8753, 0.1878, 0.3148], ["O", 0.9119, 0.605, 0.1391], ["O", 0.5383, 0.2772, 0.1514], ["N", 0.4737, 0.4141, 0.969], ["Hf", 0.9373, 0.3692, 0.4158], ["Hf", 0.5317, 0.9753, 0.0678], ["Hf", 0.9335, 0.1728, 0.1378], ["Si", 0.3511, 0.0659, 0.5769], ["N", 0.3699, 0.5992, 0.1145], ["O", 0.8711, 0.965, 0.7506], ["O", 0.1997, 0.9682, 0.0371], ["O", 0.7247, 0.3503, 0.6757], ["N", 0.5041, 0.0856, 0.5937], ["O", 0.9384, 0.5154, 0.9207], ["Hf", 0.8333, 0.4512, 0.0742], ["Hf", 0.7021, 0.8879, 0.2927], ["N", 0.6933, 0.608, 0.7645], ["O", 0.8478, 0.8354, 0.1957], ["Hf", 0.8194, 0.7326, 0.0537], ["O", 0.7391, 0.1142, 0.5967], ["Hf", 0.3955, 0.3923, 0.146], ["Si", 0.6672, 0.6637, 0.6275], ["O", 0.1724, 0.5248, 0.8992], ["O", 0.3951, 0.0234, 0.175], ["O", 0.6916, 0.8496, 0.9641], ["O", 0.2621, 0.4605, 0.5043]]}, "structure_after_r2scan": {"lattice_angstrom": [[11.358, -0.085, -0.318], [-0.085, 11.185, -0.126], [-0.318, -0.126, 11.022]], "sites_fractional": [["Si", 0.2916, 0.652, 0.2325], ["Hf", 0.5979, 0.5267, 0.9059], ["Hf", 0.003, 0.7179, 0.2685], ["O", 0.2714, 0.3163, 0.0328], ["Hf", 0.3038, 0.6135, 0.9261], ["O", 0.8528, 0.4786, 0.5261], ["Hf", 0.6034, 0.2617, 0.5951], ["Si", 0.1789, 0.4876, 0.3747], ["O", 0.9825, 0.2523, 0.5606], ["N", 0.2818, 0.2033, 0.5983], ["O", 0.0626, 0.781, 0.4483], ["Hf", 0.6175, 0.2655, 0.9746], ["Si", 0.3315, 0.3553, 0.5915], ["O", 0.3142, 0.4616, 0.2976], ["O", 0.6662, 0.0427, 0.2206], ["N", 0.5205, 0.2455, 0.7957], ["O", 0.1146, 0.3514, 0.3308], ["N", 0.4047, 0.6912, 0.3392], ["Hf", 0.7944, 0.9749, 0.8913], ["Hf", 0.9659, 0.6603, 0.5534], ["Hf", 0.3614, 0.301, 0.8582], ["Hf", 0.5046, 0.0643, 0.7974], ["O", 0.1736, 0.2605, 0.8238], ["O", 0.0156, 0.7968, 0.6937], ["Si", 0.1507, 0.8583, 0.1205], ["N", 0.1575, 0.6095, 0.2815], ["O", 0.0602, 0.7537, 0.0704], ["Hf", 0.2774, 0.1281, 0.0897], ["Hf", 0.2614, 0.9304, 0.8549], ["O", 0.6057, 0.5728, 0.5217], ["N", 0.4512, 0.9026, 0.9028], ["Si", 0.0081, 0.9438, 0.697], ["N", 0.6704, 0.6039, 0.0615], ["N", 0.6362, 0.0845, 0.9523], ["O", 0.7904, 0.9434, 0.4473], ["O", 0.5452, 0.4849, 0.2835], ["Hf", 0.4162, 0.8798, 0.314], ["O", 0.6715, 0.6953, 0.3172], ["Hf", 0.4474, 0.5147, 0.4302], ["Hf", 0.5436, 0.6523, 0.1852], ["O", 0.8903, 0.0643, 0.0156], ["O", 0.812, 0.426, 0.2864], ["O", 0.3433, 0.992, 0.7002], ["N", 0.3141, 0.9678, 0.451], ["Hf", 0.6486, 0.9636, 0.5698], ["Hf", 0.1359, 0.9509, 0.423], ["O", 0.2706, 0.7982, 0.184], ["N", 0.4643, 0.3667, 0.5366], ["N", 0.1169, 0.0185, 0.7799], ["O", 0.8875, 0.653, 0.3806], ["Hf", 0.6859, 0.2184, 0.2657], ["O", 0.58, 0.7813, 0.6325], ["O", 0.354, 0.1179, 0.9229], ["O", 0.9732, 0.3536, 0.0783], ["N", 0.1107, 0.1679, 0.1472], ["O", 0.3219, 0.4173, 0.7274], ["O", 0.6467, 0.9528, 0.7574], ["N", 0.21, 0.7555, 0.8733], ["O", 0.7895, 0.7025, 0.5703], ["O", 0.9738, 0.5802, 0.7203], ["Hf", 0.0885, 0.3623, 0.9423], ["O", 0.4595, 0.6471, 0.8548], ["O", 0.0861, 0.9017, 0.2443], ["Hf", 0.0286, 0.6934, 0.8618], ["Hf", 0.8351, 0.4627, 0.7744], ["Hf", 0.568, 0.7907, 0.8234], ["N", 0.5469, 0.832, 0.1788], ["O", 0.565, 0.9082, 0.4127], ["O", 0.0593, 0.5115, 0.4619], ["O", 0.8972, 0.8159, 0.9051], ["O", 0.6547, 0.2853, 0.4222], ["O", 0.9589, 0.3464, 0.822], ["Hf", 0.1176, 0.1716, 0.6711], ["Hf", 0.7405, 0.5509, 0.3962], ["Hf", 0.8818, 0.1013, 0.4898], ["Si", 0.1694, 0.2203, 0.284], ["O", 0.7636, 0.2722, 0.1113], ["N", 0.0304, 0.0114, 0.5599], ["O", 0.3095, 0.2326, 0.2522], ["O", 0.1327, 0.127, 0.3836], ["N", 0.7289, 0.4024, 0.922], ["N", 0.8762, 0.1887, 0.3244], ["O", 0.9028, 0.6052, 0.1592], ["O", 0.536, 0.2601, 0.1485], ["N", 0.4721, 0.4095, 0.9747], ["Hf", 0.9438, 0.3679, 0.4243], ["Hf", 0.5388, 0.9721, 0.0643], ["Hf", 0.9316, 0.1827, 0.1407], ["Si", 0.3611, 0.064, 0.5698], ["N", 0.3614, 0.5919, 0.1077], ["O", 0.8769, 0.9857, 0.7337], ["O", 0.1959, 0.962, 0.0331], ["O", 0.7205, 0.3658, 0.6772], ["N", 0.5116, 0.0833, 0.5926], ["O", 0.8963, 0.5777, 0.9392], ["Hf", 0.8259, 0.455, 0.0864], ["Hf", 0.7062, 0.8759, 0.2918], ["N", 0.6837, 0.62, 0.773], ["O", 0.844, 0.8273, 0.1917], ["Hf", 0.8181, 0.7223, 0.0376], ["O", 0.7386, 0.1245, 0.5827], ["Hf", 0.4044, 0.389, 0.1517], ["Si", 0.667, 0.6646, 0.628], ["O", 0.1445, 0.5266, 0.9158], ["O", 0.3999, 0.0175, 0.1699], ["O", 0.6843, 0.8433, 0.9667], ["O", 0.2678, 0.4661, 0.5039]]}, "run_times": ["r²SCAN and HSE06 on the channel's crystal in our DFT code (4 atoms): 11 s on 16 vCPUs (Intel Xeon).", "melt, quench and vibrations of the glass with PET-MAD, 6 runs (107 atoms): 1,680 to 2,233 s each on 4 vCPUs (AMD EPYC).", "r²SCAN relaxation of the glass in our DFT code, 6 runs (107 atoms): 261 to 727 s each on 16 vCPUs (AMD EPYC, Intel Xeon).", "levels of the glass in our DFT code, once with HSE06 and twice with dielectric-dependent PBE0, 6 runs (107 atoms): 474 to 997 s each on 16 vCPUs (AMD EPYC, Intel Xeon).", "melt and quench of the insulator on the channel with PET-MAD, 10 runs (288 atoms): 1,169 to 2,552 s each on 16 vCPUs (AMD EPYC).", "r²SCAN relaxation of the stack in our DFT code, 10 runs (378 atoms): 394 to 1,116 s each on 16 vCPUs (AMD EPYC, Intel Xeon)."]}